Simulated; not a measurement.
{"material": "amorphous SiO₂/largely crystalline HfO₂ with an oxide layer of 75% Pm and 25% Mg", "family": "dipole layers between amorphous silica and largely crystalline hafnia", "design": {"dopant": "Pm", "codopant": "Mg", "share": 25}, "added_cations_1e14_per_cm2": {"Mg": 1.81, "Pm": 5.44}, "method": "Learned potentials made this structure. NEP89 quenched the two films, and PET-MAD relaxed them, and then, with every mass set to 25 u, melted the middle of the stack at 5000 K, held it at 3200 K for 4.5 ps, cooled it to 1400 K in 9 ps and then to 100 K, and relaxed it. r²SCAN in our DFT code at 500 eV (PAW, Γ point, dipole correction) then relaxed it for up to 12 steps, towards 0.12 eV/Å. Atoms tagged 0 stayed where the potentials put them, and those tagged 2 moved as one body. The undoped stacks' and crystalline oxides' values were calculated beforehand in our DFT code, with the same PAW files. A threshold shift is the vacuum step of a blank, which is the same stack with a layer of HfO₂, less this stack's. The learned potential is poor for open 4f shells, so it melted La in place of Pm, and only the DFT relaxation tells the two apart. There Pm is trivalent, with its 4f electrons held in the core, so their levels are left out of the gap.", "check_against_measurements": "This method missed its check: for six elements, differences between mean shifts were 0.32 V off, where 0.25 was allowed and predicting no change gives 0.44. That supports a large change's direction, and not its size. The other quantities are unchecked. No measured shift was compared for Pm.", "limits": "There is no silicon channel, gate metal or fixed charge, and the layer was put at the interface by hand. The potentials have no explicit long-range electrostatics. PET-MAD's energies favour large dipoles more than r²SCAN's do, so it probably exaggerates differences between layers. The slab's free faces can set its gap. The melt's height is fixed by an assumed volume for each oxide, which the added thickness mostly repeats.", "note": "This is one small glass. Its step scatters from glass to glass by 0.6 to 1.2 V, depending on the layer, so only the mean of many is a prediction. A state's shares are as our DFT code divides it among the atoms, and another division would give other shares.", "caution": "Some of these results are doubtful; see the notes after them.", "zero_of_the_shifts": "The blank only adds HfO₂ to HfO₂, which should shift nothing, yet its vacuum step lies 0.26 ± 0.05 V from that of the stack with no layer, for an unknown cause. So the zero of these shifts is unsure by about that much, and those from the blank were mostly more negative than the measured ones.", "threshold_shift_of_all_cells_V": {"mean": -0.619, "standard_error": 0.078, "cells": 128, "mean_from_the_stack_with_no_layer": -0.355}, "r2SCAN": {"vacuum_step_hafnia_less_silica_eV": -0.515, "slab_gap_eV": 3.811, "highest_filled_state_shares": {"Si": 0.03, "O": 0.95, "Hf": 0.01, "Pm": 0.0, "Mg": 0.01}, "lowest_empty_state_shares": {"Si": 0.18, "O": 0.59, "Hf": 0.07, "Pm": 0.15, "Mg": 0.0}, "threshold_shift_V": -1.268, "largest_force_left_eV_per_angstrom": 0.078, "dopants": {"Mg": {"effective_coordination_number": 4.12, "oxygen_bond_angstrom": 2.04, "share_of_its_oxygens_on_Si": 0.22, "share_of_its_oxygens_on_Hf": 0.67}, "Pm": {"effective_coordination_number": 4.92, "oxygen_bond_angstrom": 2.347, "share_of_its_oxygens_on_Si": 0.4, "share_of_its_oxygens_on_Hf": 0.68}}, "Si_O_Si_bridges": 42, "oxygens_on_one_Si": 12, "O_O_bonds": 0}, "structure_from_the_learned_potentials": {"cell_angstrom": [10.5, 10.5, 29.0], "elements": "Si Si Si O O Si O Si O O O O O Si O Si O Si O O O Si O O Si O O O O O Si Si Si O Si Si O Si O O O O Si O Si O O O O O Si Si O O O Si Si O O O Si O O Si O O O O O O O O O O Hf O Hf Hf Hf O O Hf O O O O O O Hf Hf O Hf Hf O O Hf Hf O O Hf Hf Hf O O O Hf O Hf O Hf Hf O O O O O Hf O O Hf O O O O O O O O O O Hf O O O O O Hf O O Hf O O O Hf O O O Pm O O O Pm Pm O Pm O Mg Pm Mg Pm O O O", "tags": "0111111110000101010111011111001000110011111001111100000000010000100101112111222211211221122121221212212121112212111211221111212112112221212222211111111111111111111", "positions_angstrom": [[6.223, 4.49, 6.513], [6.083, 4.314, 9.617], [8.474, 2.672, 10.685], [10.012, 8.935, 11.145], [8.145, 7.338, 12.843], [2.167, 5.944, 9.762], [3.58, 6.72, 9.079], [8.2, 5.864, 13.582], [1.308, 4.82, 8.903], [4.187, 0.811, 5.862], [7.568, 8.087, 5.964], [6.368, 3.982, 8.041], [7.666, 4.291, 5.765], [5.262, 4.619, 14.124], [9.73, 7.758, 7.445], [1.817, 8.223, 13.012], [4.166, 2.169, 8.057], [3.877, 9.984, 13.599], [9.373, 4.705, 7.7], [8.657, 2.08, 12.139], [6.124, 8.482, 16.155], [1.912, 1.327, 11.857], [4.89, 8.663, 6.318], [9.13, 5.056, 12.467], [5.417, 9.833, 11.172], [5.986, 5.921, 9.929], [5.019, 8.372, 10.591], [6.979, 10.092, 10.786], [3.679, 10.112, 8.156], [10.27, 10.38, 7.173], [7.472, 0.129, 9.302], [9.988, 9.17, 8.187], [6.169, 7.696, 6.773], [6.127, 0.39, 8.338], [5.139, 7.23, 9.445], [3.69, 3.893, 11.394], [9.416, 6.224, 5.416], [9.2, 7.764, 5.911], [9.793, 3.534, 10.133], [0.837, 9.401, 13.7], [4.58, 5.844, 14.838], [6.8, 5.037, 13.667], [0.977, 9.308, 10.487], [8.571, 9.499, 8.864], [10.389, 3.931, 8.712], [0.868, 1.661, 13.042], [8.216, 1.539, 9.528], [7.328, 3.816, 10.5], [0.907, 6.827, 10.224], [9.036, 5.679, 14.967], [9.216, 4.729, 6.069], [3.746, 9.859, 6.536], [6.428, 7.874, 8.397], [5.076, 3.48, 5.908], [2.205, 9.547, 5.995], [0.645, 10.102, 5.84], [0.906, 2.618, 6.17], [0.977, 9.071, 8.807], [0.717, 1.18, 5.368], [4.753, 3.615, 10.184], [3.995, 2.358, 6.436], [5.842, 6.102, 6.475], [2.51, 2.918, 6.044], [4.596, 0.791, 8.819], [4.573, 0.54, 10.425], [0.59, 2.769, 7.79], [10.373, 3.712, 5.493], [2.104, 8.627, 11.45], [10.183, 8.895, 5.145], [5.298, 3.308, 15.125], [1.114, 6.879, 13.49], [2.87, 5.237, 11.045], [9.806, 4.751, 22.033], [5.672, 3.291, 19.198], [9.764, 6.948, 19.596], [9.578, 0.798, 14.952], [1.057, 0.616, 22.326], [6.306, 8.524, 23.423], [2.802, 3.278, 23.425], [6.306, 9.998, 22.034], [1.39, 2.444, 15.624], [9.834, 2.529, 19.733], [6.306, 2.026, 21.841], [6.605, 1.603, 17.402], [8.868, 9.942, 17.498], [4.554, 1.981, 23.798], [1.056, 1.986, 23.798], [3.519, 2.038, 17.772], [6.349, 1.405, 19.492], [9.806, 3.28, 23.426], [2.807, 10.001, 22.04], [0.456, 10.034, 18.37], [6.303, 3.276, 23.425], [8.614, 8.648, 19.781], [1.056, 7.234, 23.799], [9.809, 8.528, 23.427], [8.592, 1.353, 16.679], [2.806, 2.028, 21.84], [4.804, 5.862, 20.159], [4.556, 0.614, 22.325], [4.554, 5.862, 22.319], [1.299, 0.586, 14.913], [6.309, 7.274, 21.836], [6.421, 7.217, 18.463], [8.052, 1.981, 23.797], [7.903, 8.29, 16.965], [0.654, 8.084, 18.639], [6.75, 8.316, 20.019], [8.057, 7.231, 23.792], [1.055, 5.867, 22.323], [6.482, 5.152, 19.25], [1.052, 4.428, 23.852], [7.961, 6.098, 20.275], [0.852, 5.888, 20.206], [0.568, 5.023, 16.899], [4.554, 4.422, 23.847], [1.8, 3.544, 17.246], [0.806, 0.762, 20.177], [9.812, 2.03, 21.842], [2.807, 8.526, 23.425], [8.654, 3.879, 18.928], [4.524, 0.916, 20.266], [8.712, 3.153, 15.939], [3.473, 4.61, 17.398], [8.054, 4.424, 23.848], [8.209, 1.183, 20.142], [9.808, 10.001, 22.039], [5.321, 9.928, 12.8], [3.576, 7.655, 17.341], [6.305, 4.748, 22.033], [2.713, 1.503, 19.612], [1.378, 3.124, 19.204], [4.557, 7.229, 23.792], [2.805, 7.278, 21.839], [9.817, 7.28, 21.839], [2.487, 10.252, 18.685], [8.055, 5.863, 22.321], [9.005, 8.383, 15.308], [2.803, 4.75, 22.037], [8.056, 0.612, 22.326], [4.558, 9.671, 23.85], [8.055, 9.673, 23.851], [1.058, 9.676, 23.855], [5.101, 3.301, 17.081], [3.55, 0.14, 15.045], [3.3, 8.469, 13.672], [10.125, 1.588, 17.952], [0.437, 7.132, 15.722], [6.271, 4.978, 17.263], [6.096, 9.882, 19.008], [9.009, 6.682, 17.667], [4.325, 9.769, 17.185], [8.938, 9.566, 13.284], [3.012, 0.452, 12.65], [2.811, 6.53, 19.126], [2.622, 2.673, 11.331], [5.107, 6.69, 16.459], [9.804, 3.23, 13.91], [8.937, 4.801, 16.948], [9.277, 6.621, 10.812], [1.082, 9.909, 16.48], [4.473, 4.067, 12.776], [1.259, 0.436, 10.665]]}, "structure_after_r2SCAN": {"cell_angstrom": [10.5, 10.5, 29.0], "elements": "Si Si Si O O Si O Si O O O O O Si O Si O Si O O O Si O O Si O O O O O Si Si Si O Si Si O Si O O O O Si O Si O O O O O Si Si O O O Si Si O O O Si O O Si O O O O O O O O O O Hf O Hf Hf Hf O O Hf O O O O O O Hf Hf O Hf Hf O O Hf Hf O O Hf Hf Hf O O O Hf O Hf O Hf Hf O O O O O Hf O O Hf O O O O O O O O O O Hf O O O O O Hf O O Hf O O O Hf O O O Pm O O O Pm Pm O Pm O Mg Pm Mg Pm O O O", "tags": "0111111110000101010111011111001000110011111001111100000000010000100101112111222211211221122121221212212121112212111211221111212112112221212222211111111111111111111", "positions_angstrom": [[6.223, 4.49, 6.513], [6.086, 4.349, 9.602], [8.449, 2.666, 10.651], [10.054, 9.037, 11.089], [8.209, 7.518, 12.628], [2.162, 5.993, 9.754], [3.604, 6.732, 9.074], [8.253, 6.062, 13.402], [1.269, 4.861, 8.923], [4.187, 0.811, 5.862], [7.568, 8.087, 5.964], [6.368, 3.982, 8.041], [7.666, 4.291, 5.765], [5.336, 4.799, 13.93], [9.73, 7.758, 7.445], [1.808, 8.382, 13.009], [4.166, 2.169, 8.057], [3.881, 10.152, 13.639], [9.373, 4.705, 7.7], [8.598, 2.085, 12.114], [6.031, 8.828, 15.888], [1.895, 1.431, 11.758], [4.89, 8.663, 6.318], [9.194, 5.204, 12.324], [5.414, 9.859, 11.17], [6.034, 5.951, 9.929], [5.041, 8.388, 10.602], [6.983, 10.117, 10.792], [3.679, 10.112, 8.156], [10.27, 10.38, 7.173], [7.471, 0.13, 9.294], [9.988, 9.17, 8.187], [6.169, 7.696, 6.773], [6.127, 0.39, 8.338], [5.154, 7.242, 9.456], [3.693, 3.966, 11.316], [9.416, 6.224, 5.416], [9.2, 7.764, 5.911], [9.781, 3.501, 10.113], [0.787, 9.593, 13.554], [4.607, 6.034, 14.577], [6.852, 5.24, 13.443], [1.037, 9.347, 10.456], [8.571, 9.499, 8.864], [10.389, 3.931, 8.712], [0.768, 1.841, 12.826], [8.229, 1.53, 9.493], [7.283, 3.778, 10.49], [0.958, 6.94, 10.195], [9.049, 5.935, 14.802], [9.216, 4.729, 6.069], [3.746, 9.859, 6.536], [6.428, 7.874, 8.397], [5.076, 3.48, 5.908], [2.205, 9.547, 5.995], [0.645, 10.102, 5.84], [0.906, 2.618, 6.17], [0.977, 9.071, 8.807], [0.717, 1.18, 5.368], [4.698, 3.715, 10.065], [3.995, 2.358, 6.436], [5.842, 6.102, 6.475], [2.51, 2.918, 6.044], [4.596, 0.791, 8.819], [4.562, 0.556, 10.421], [0.59, 2.769, 7.79], [10.373, 3.712, 5.493], [2.172, 8.722, 11.445], [10.183, 8.895, 5.145], [5.428, 3.521, 14.953], [1.111, 7.053, 13.507], [2.822, 5.292, 11.052], [9.865, 5.124, 21.75], [5.736, 3.651, 18.956], [9.845, 7.295, 19.312], [9.523, 1.054, 14.696], [1.116, 0.989, 22.043], [6.365, 8.898, 23.14], [2.861, 3.651, 23.142], [6.365, 10.371, 21.751], [1.338, 2.726, 15.354], [9.849, 2.852, 19.456], [6.365, 2.399, 21.557], [6.581, 1.922, 17.172], [8.786, 10.2, 17.214], [4.613, 2.354, 23.515], [1.115, 2.359, 23.515], [3.535, 2.417, 17.506], [6.386, 1.754, 19.254], [9.865, 3.653, 23.142], [2.866, 10.374, 21.756], [0.426, 10.333, 18.117], [6.362, 3.65, 23.142], [8.753, 9.028, 19.537], [1.115, 7.607, 23.516], [9.868, 8.902, 23.144], [8.549, 1.596, 16.408], [2.865, 2.402, 21.557], [4.843, 6.22, 19.874], [4.615, 0.988, 22.042], [4.613, 6.236, 22.035], [1.339, 0.838, 14.692], [6.368, 7.648, 21.553], [6.514, 7.595, 18.217], [8.111, 2.355, 23.513], [7.82, 8.568, 16.671], [0.717, 8.372, 18.294], [6.886, 8.685, 19.777], [8.116, 7.605, 23.509], [1.114, 6.241, 22.039], [6.547, 5.52, 18.984], [1.111, 4.802, 23.569], [8.022, 6.497, 19.998], [0.918, 6.235, 19.934], [0.623, 5.378, 16.682], [4.613, 4.796, 23.563], [1.834, 3.881, 16.942], [0.834, 1.105, 19.907], [9.871, 2.404, 21.558], [2.866, 8.9, 23.142], [8.653, 4.223, 18.694], [4.543, 1.255, 19.962], [8.736, 3.415, 15.738], [3.49, 4.978, 17.198], [8.113, 4.797, 23.564], [8.245, 1.507, 19.885], [9.867, 10.374, 21.755], [5.269, 10.049, 12.774], [3.615, 7.985, 17.202], [6.364, 5.121, 21.75], [2.724, 1.842, 19.314], [1.362, 3.437, 18.868], [4.616, 7.603, 23.509], [2.864, 7.651, 21.555], [9.876, 7.653, 21.556], [2.454, 10.639, 18.332], [8.114, 6.236, 22.038], [8.911, 8.64, 15.026], [2.862, 5.124, 21.754], [8.115, 0.986, 22.042], [4.617, 10.044, 23.567], [8.114, 10.046, 23.568], [1.117, 10.05, 23.572], [5.147, 3.63, 16.886], [3.622, 0.36, 15.064], [3.247, 8.669, 13.742], [10.055, 1.838, 17.71], [0.311, 7.47, 15.632], [6.282, 5.346, 17.011], [6.153, 10.215, 18.762], [9.038, 7.015, 17.386], [4.394, 10.043, 17.114], [9.006, 9.808, 13.089], [2.887, 0.633, 12.788], [2.87, 6.71, 18.827], [2.674, 2.715, 11.218], [5.01, 7.015, 16.15], [9.761, 3.364, 13.741], [8.946, 5.094, 16.702], [9.34, 6.8, 10.759], [0.952, 10.161, 16.213], [4.545, 4.13, 12.644], [1.346, 0.477, 10.575]]}, "notes_on_the_results": {"known_limit": "Where our DFT code holds a lanthanide's 4f shell in the core, it uses pslibrary's PAW files with an added f projector. That projector was set by agreement with VASP, so a repeat in VASP isn't wholly independent. "}, "run_times": ["melt and quench of 2 cells with the learned potential PET-MAD, 64 runs (163 atoms): 2,687 to 6,973 s each on 4 vCPUs (AMD EPYC, Intel Xeon).", "r²SCAN relaxation in our DFT code, 128 runs (163 atoms): 160 to 1,145 s each on 16 vCPUs (AMD EPYC, Intel Xeon).", "HSE06 single point in our DFT code, 4 runs (163 atoms): 549 to 961 s each on 16 vCPUs (AMD EPYC, Intel Xeon)."]}